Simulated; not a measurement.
{"formula": "Sr2MnHfS5", "space_group": "Cmc2_1", "property": "electric field gradients and quadrupole couplings", "method": {"name": "r²SCAN", "program": "dft", "known_error": "In our tests on 74 crystals, none a known magnet or with a U, 83 quadrupole couplings lay typically 10% from the measured ones, but small ones can be far off, and in four salts with nearly degenerate d orbitals Fe's Mössbauer splittings were mostly 1.6 to 3 times too large."}, "notes": ["The gradients are for atoms at rest. Vzz is the tensor's principal value of largest size. A coupling is the size of eQVzz/h, for the isotope's tabulated quadrupole moment Q (Stone, IAEA, INDC(NDS)-0833, 2021). A site's number counts its element's sites in the structure's order.", "Spin–orbit coupling is left out, which can move the gradients at and beside Hf. In our tests it moved some heavy elements' by next to nothing, and Bi's in Bi₂Se₃ by over half.", "The gradients are those of the magnetic state, whose order, uneven filling of the orbitals or slight distortion can give a site a gradient or an asymmetry that the structure's symmetry forbids. Where it makes a site's atoms differ, the largest is given. An NQR line leaves out the hyperfine field of that order, which would split it.", "The remaining notes are on the crystal's structure and ground state.", "r²SCAN can choose the wrong magnetic order, or give one to a crystal that really has none."], "caution": "Some of these results are doubtful; see the notes after them.", "values": {"sites": {"Sr1": {"Vzz_1e21_V_per_m2": -6.44, "asymmetry": 0.91, "isotope": "87Sr", "quadrupole_coupling_size_MHz": 47.5, "highest_NQR_line_MHz": 7.37}, "Sr2": {"Vzz_1e21_V_per_m2": 2.82, "asymmetry": 0.45, "isotope": "87Sr", "quadrupole_coupling_size_MHz": 20.8, "highest_NQR_line_MHz": 3.41}, "Mn": {"Vzz_1e21_V_per_m2": 5.73, "asymmetry": 0.65, "Vzz_axis": "towards a neighbouring S", "isotope": "55Mn", "quadrupole_coupling_size_MHz": 45.7, "highest_NQR_line_MHz": 12.8}, "Hf": {"Vzz_1e21_V_per_m2": -16.7, "asymmetry": 0.52, "isotope": "177Hf", "quadrupole_coupling_size_MHz": 1358, "highest_NQR_line_MHz": 283}, "S1": {"Vzz_1e21_V_per_m2": -0.63, "asymmetry": 0.39, "isotope": "33S", "quadrupole_coupling_size_MHz": 1.06, "highest_NQR_line_MHz": 0.545}, "S2": {"Vzz_1e21_V_per_m2": 4.04, "asymmetry": 0.99, "isotope": "33S", "quadrupole_coupling_size_MHz": 6.78, "highest_NQR_line_MHz": 3.91}, "S3": {"Vzz_1e21_V_per_m2": 2.08, "asymmetry": 0.3, "isotope": "33S", "quadrupole_coupling_size_MHz": 3.49, "highest_NQR_line_MHz": 1.77}, "S4": {"Vzz_1e21_V_per_m2": -1.62, "asymmetry": 0.87, "isotope": "33S", "quadrupole_coupling_size_MHz": 2.72, "highest_NQR_line_MHz": 1.52}, "S5": {"Vzz_1e21_V_per_m2": 2.29, "asymmetry": 0.67, "isotope": "33S", "quadrupole_coupling_size_MHz": 3.84, "highest_NQR_line_MHz": 2.06}}}, "structure": {"cell": {"a": 3.903, "b": 17.074, "c": 12.56}, "sites": [["Sr", "4a", 0, 0.1006, 0], ["Sr", "4a", 0, 0.1276, 0.3618], ["Mn", "4a", 0, 0.4412, 0.2281], ["Hf", "4a", 0, 0.2136, 0.6496], ["S", "4a", 0, 0.0641, 0.6208], ["S", "4a", 0, 0.2787, 0.0122], ["S", "4a", 0, 0.302, 0.286], ["S", "4a", 0, 0.3579, 0.6728], ["S", "4a", 0, 0.5009, 0.3945]], "relaxed_in": "r²SCAN", "starting_structure": "a calculated one from the Alexandria database"}, "ground_state": {"method": "r²SCAN", "program": "dft", "energy_above_hull_meV_per_atom": 24, "magnetic_order": "antiferromagnetic"}, "notes_on_the_results": {"notes": ["By Löwdin's projections, Mn's d orbitals hold 5.39 electrons, and dxy + dx²−y² − (dxz + dyz)/2 − dz² is +0.07, with z along the axis of Vzz. These counts move charge from anions to cations, so they compare only between sites with like neighbours, and to about 0.03 electron. A positive imbalance makes Vzz more positive, but uneven p orbitals, which aren't counted, often outweigh it.", "Where the asymmetry is near 1, Vzz's sign and axis say little.", "The remaining notes are on the crystal's structure and ground state.", "Without a U, the gap in r²SCAN of a compound with moments on an open d shell can be several times too narrow."]}, "run_times": {"this_property": ["r²SCAN single point with electric field gradients (36 atoms, 48 k-points, spin-polarised): 1.9 min on 16 vCPUs (AMD EPYC).", "r²SCAN single point (36 atoms, 48 k-points, spin-polarised): 2.6 min on 16 vCPUs (AMD EPYC).", "Together these used 72 vCPU-minutes."]}}